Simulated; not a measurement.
{"material": "amorphous SiO₂/largely crystalline HfO₂ with an oxide layer of 75% Ti and 25% Nb", "family": "dipole layers between amorphous silica and largely crystalline hafnia", "design": {"dopant": "Ti", "codopant": "Nb", "share": 25}, "added_cations_1e14_per_cm2": {"Nb": 1.81, "Ti": 5.44}, "method": "Learned potentials made this structure. NEP89 quenched the two films, and PET-MAD relaxed them, and then, with every mass set to 25 u, melted the middle of the stack at 5000 K, held it at 3200 K for 4.5 ps, cooled it to 1400 K in 9 ps and then to 100 K, and relaxed it. r²SCAN at 500 eV (PAW, Γ point, dipole correction) then relaxed it for up to 12 steps, towards 0.12 eV/Å. Atoms tagged 0 stayed where the potentials put them, and those tagged 2 moved as one body. The undoped stacks' and crystalline oxides' values were calculated beforehand in the DFT code, with the same PAW files. A threshold shift is the vacuum step of a blank, which is the same stack with a layer of HfO₂, less this stack's.", "check_against_measurements": "This method missed its check: for six elements, differences between mean shifts were 0.32 V off, where 0.25 was allowed and predicting no change gives 0.44. That supports a large change's direction, and not its size. The other quantities are unchecked. No measured shift was compared for Nb. Measured with Ti alone, in other stacks: about +0.25 V for 1 nm of its oxide (Maeng et al., Applied Physics Letters 96, 082905, 2010).", "limits": "There is no silicon channel, gate metal or fixed charge, and the layer was put at the interface by hand. The potentials have no explicit long-range electrostatics. PET-MAD's energies favour large dipoles more than r²SCAN's do, so it probably exaggerates differences between layers. The slab's free faces can set its gap. The melt's height is fixed by an assumed volume for each oxide, which the added thickness mostly repeats.", "note": "This is one small glass. Its step scatters from glass to glass by 0.6 to 1.2 V, depending on the layer, so only the mean of many is a prediction. A state's shares are as the DFT code divides it among the atoms, and another division would give other shares.", "zero_of_the_shifts": "The blank only adds HfO₂ to HfO₂, which should shift nothing, yet its vacuum step lies 0.26 ± 0.05 V from that of the stack with no layer, for an unknown cause. So the zero of these shifts is unsure by about that much, and those from the blank were mostly more negative than the measured ones. This layer's mean shift is negative from the blank and positive from the stack with no layer, so the calculation doesn't show which way it moves a threshold.", "threshold_shift_of_all_cells_V": {"mean": -0.107, "standard_error": 0.066, "cells": 125, "mean_from_the_stack_with_no_layer": 0.155}, "r2SCAN": {"vacuum_step_hafnia_less_silica_eV": -1.434, "slab_gap_eV": 3.28, "highest_filled_state_shares": {"O": 0.95, "Si": 0.01, "Hf": 0.04, "Ti": 0.0, "Nb": 0.0}, "lowest_empty_state_shares": {"O": 0.21, "Si": 0.01, "Hf": 0.01, "Ti": 0.71, "Nb": 0.06}, "threshold_shift_V": -0.11, "largest_force_left_eV_per_angstrom": 0.106, "dopants": {"Nb": {"effective_coordination_number": 3.87, "oxygen_bond_angstrom": 1.852, "share_of_its_oxygens_on_Si": 0.12, "share_of_its_oxygens_on_Hf": 0.38}, "Ti": {"effective_coordination_number": 3.98, "oxygen_bond_angstrom": 1.824, "share_of_its_oxygens_on_Si": 0.45, "share_of_its_oxygens_on_Hf": 0.23}}, "Si_O_Si_bridges": 40, "oxygens_on_one_Si": 16, "O_O_bonds": 0}, "structure_from_the_learned_potentials": {"cell_angstrom": [10.5, 10.5, 29.0], "elements": "O Si Si Si O O O Si O O O O O O O Si O O Si Si O O Si O O Si O O Si O Si O Si O Si O O O Si O O O O O Si Si O O O Si O O O O Si O O Si O O O O O Si O Si O Si Si Si O O O O O Hf O Hf O O Hf Hf Hf Hf Hf O O O Hf O O O O Hf O Hf O O O O O O O O O O O O O Hf O Hf Hf O Hf Hf O O O O Hf Hf O O O Hf O O Hf O Hf Hf Hf O O O Hf O O O O Hf O O O O O O O Ti O O O O O O Nb O Ti Ti Nb O O O Ti O O Ti Ti", "tags": "1110101001101010110001001000111010000111111011110110101010000101001110101111211111112121212222212212122212221221222111112111222111222211221221211111111111111111111111111", "positions_angstrom": [[9.108, 9.101, 14.586], [5.515, 8.684, 9.836], [2.569, 9.439, 9.938], [6.634, 8.382, 7.355], [3.145, 1.725, 10.843], [3.826, 2.789, 8.67], [4.715, 0.747, 12.691], [9.465, 2.589, 8.123], [0.504, 2.255, 7.659], [8.006, 6.745, 9.989], [1.874, 8.044, 9.528], [0.215, 10.23, 7.616], [6.874, 10.181, 13.562], [9.564, 5.928, 5.935], [5.769, 9.404, 11.249], [0.152, 10.073, 5.981], [8.454, 3.143, 12.153], [6.807, 5.165, 11.482], [8.408, 1.641, 5.686], [4.251, 2.934, 7.13], [5.741, 6.997, 7.357], [2.108, 1.2, 13.129], [5.97, 5.375, 7.278], [7.142, 5.053, 6.214], [5.472, 7.048, 10.042], [5.689, 0.572, 5.948], [8.088, 7.968, 6.812], [10.138, 7.206, 8.246], [8.611, 1.876, 11.161], [1.851, 6.013, 12.473], [6.631, 5.864, 10.026], [8.391, 1.663, 7.321], [3.699, 3.115, 10.247], [6.766, 9.087, 8.797], [2.854, 0.858, 5.994], [1.548, 0.157, 5.322], [4.211, 0.313, 5.278], [1.508, 0.198, 9.686], [0.462, 7.266, 9.617], [3.237, 8.062, 14.513], [4.081, 9.27, 9.298], [7.997, 8.319, 12.261], [5.003, 3.442, 11.125], [4.683, 4.481, 6.831], [8.814, 7.335, 11.285], [10.044, 1.619, 15.971], [0.753, 3.629, 12.015], [9.091, 2.314, 9.672], [3.076, 2.492, 6.069], [6.186, 0.148, 12.165], [0.63, 5.744, 10.159], [6.43, 4.784, 8.714], [10.076, 8.121, 10.678], [9.149, 4.119, 7.726], [6.808, 6.269, 15.356], [2.651, 0.53, 7.604], [2.859, 9.678, 11.533], [9.586, 7.378, 6.712], [9.504, 0.503, 5.287], [8.792, 3.213, 5.287], [6.974, 1.133, 5.097], [2.704, 4.354, 10.475], [6.045, 9.573, 6.442], [3.186, 0.674, 12.051], [5.433, 1.809, 6.985], [8.686, 4.574, 6.232], [9.898, 1.038, 11.722], [7.741, 8.815, 13.777], [1.448, 4.941, 11.318], [1.196, 0.878, 8.238], [7.189, 1.077, 11.284], [10.424, 8.464, 5.815], [8.389, 2.618, 20.272], [3.257, 2.902, 18.138], [3.572, 8.348, 17.648], [8.195, 6.573, 18.662], [10.203, 1.303, 22.088], [3.0, 4.135, 19.833], [4.774, 7.856, 20.034], [8.455, 5.183, 20.191], [5.026, 1.481, 18.542], [10.207, 4.1, 19.798], [10.26, 9.065, 19.791], [6.738, 9.384, 19.701], [6.703, 5.082, 23.476], [5.417, 6.266, 16.166], [4.954, 9.034, 23.841], [4.942, 10.456, 20.029], [4.954, 7.666, 22.37], [1.68, 2.61, 20.227], [3.198, 3.831, 21.89], [6.702, 6.55, 22.082], [10.206, 3.831, 21.893], [10.202, 5.08, 23.479], [3.2, 1.302, 22.085], [8.397, 1.479, 18.376], [4.95, 3.784, 23.841], [1.455, 9.03, 23.842], [5.379, 1.765, 16.484], [10.202, 6.55, 22.086], [6.354, 5.594, 18.859], [1.455, 3.784, 23.853], [1.452, 0.973, 23.903], [8.452, 0.977, 23.902], [3.595, 5.376, 18.221], [8.449, 6.228, 23.9], [6.71, 3.829, 21.893], [4.954, 0.975, 23.895], [4.952, 2.912, 20.176], [4.953, 2.416, 22.369], [6.71, 9.079, 21.887], [1.63, 1.58, 18.336], [1.452, 7.665, 22.367], [1.451, 6.227, 23.9], [8.453, 7.667, 22.368], [9.863, 4.862, 16.245], [6.926, 7.74, 14.657], [8.012, 5.999, 16.449], [9.763, 5.365, 18.2], [1.184, 10.375, 19.333], [10.203, 10.327, 23.473], [3.21, 9.273, 19.624], [6.662, 0.288, 18.256], [9.148, 2.912, 16.46], [3.204, 6.551, 22.086], [6.705, 10.33, 23.472], [10.205, 9.08, 21.886], [8.652, 10.4, 19.699], [6.839, 3.937, 19.87], [8.423, 7.888, 20.246], [1.452, 2.418, 22.377], [8.455, 2.42, 22.374], [3.202, 10.327, 23.472], [8.458, 3.785, 23.851], [1.262, 9.352, 16.115], [9.293, 0.374, 16.761], [3.202, 5.079, 23.477], [6.706, 1.301, 22.082], [3.799, 0.062, 15.219], [4.954, 6.227, 23.903], [8.456, 9.034, 23.843], [4.974, 6.882, 18.06], [3.202, 9.079, 21.885], [9.628, 8.209, 17.989], [6.724, 8.042, 18.181], [9.761, 4.512, 14.285], [2.596, 5.625, 15.379], [1.518, 8.055, 20.232], [4.439, 5.466, 13.191], [2.854, 4.374, 16.67], [5.726, 2.84, 13.791], [6.812, 2.781, 18.279], [3.332, 0.347, 18.177], [1.371, 5.155, 19.995], [9.326, 6.131, 12.224], [7.034, 5.186, 14.117], [10.086, 8.608, 16.156], [10.247, 2.376, 18.685], [8.568, 4.736, 13.037], [0.457, 1.986, 12.838], [4.558, 1.823, 14.918], [3.318, 3.092, 15.328], [10.463, 6.899, 15.756], [1.16, 4.196, 16.973], [5.617, 4.267, 12.643], [1.082, 1.557, 16.45], [10.077, 1.632, 14.355], [3.008, 6.37, 13.84], [3.074, 9.126, 15.944]]}, "structure_after_r2SCAN": {"cell_angstrom": [10.5, 10.5, 29.0], "elements": "O Si Si Si O O O Si O O O O O O O Si O O Si Si O O Si O O Si O O Si O Si O Si O Si O O O Si O O O O O Si Si O O O Si O O O O Si O O Si O O O O O Si O Si O Si Si Si O O O O O Hf O Hf O O Hf Hf Hf Hf Hf O O O Hf O O O O Hf O Hf O O O O O O O O O O O O O Hf O Hf Hf O Hf Hf O O O O Hf Hf O O O Hf O O Hf O Hf Hf Hf O O O Hf O O O O Hf O O O O O O O Ti O O O O O O Nb O Ti Ti Nb O O O Ti O O Ti Ti", "tags": "1110101001101010110001001000111010000111111011110110101010000101001110101111211111112121212222212212122212221221222111112111222111222211221221211111111111111111111111111", "positions_angstrom": [[9.178, 8.989, 14.617], [5.534, 8.67, 9.846], [2.586, 9.456, 9.937], [6.634, 8.382, 7.355], [3.274, 1.641, 10.822], [3.826, 2.789, 8.67], [4.774, 0.675, 12.721], [9.465, 2.589, 8.123], [0.504, 2.255, 7.659], [8.041, 6.732, 9.979], [1.897, 8.073, 9.476], [0.215, 10.23, 7.616], [6.944, 10.106, 13.581], [9.564, 5.928, 5.935], [5.809, 9.333, 11.278], [0.152, 10.073, 5.981], [8.434, 3.076, 12.159], [6.86, 5.152, 11.46], [8.408, 1.641, 5.686], [4.251, 2.934, 7.13], [5.741, 6.997, 7.357], [2.179, 1.231, 13.112], [5.97, 5.375, 7.278], [7.142, 5.053, 6.214], [5.497, 7.033, 10.043], [5.689, 0.572, 5.948], [8.088, 7.968, 6.812], [10.138, 7.206, 8.246], [8.64, 1.825, 11.156], [1.907, 5.934, 12.504], [6.661, 5.858, 10.02], [8.391, 1.663, 7.321], [3.774, 3.06, 10.256], [6.766, 9.087, 8.797], [2.854, 0.858, 5.994], [1.548, 0.157, 5.322], [4.211, 0.313, 5.278], [1.52, 0.22, 9.691], [0.51, 7.257, 9.592], [3.438, 8.01, 14.408], [4.109, 9.285, 9.32], [8.065, 8.248, 12.277], [5.11, 3.359, 11.094], [4.683, 4.481, 6.831], [8.869, 7.279, 11.281], [10.176, 1.514, 15.941], [0.714, 3.61, 11.94], [9.095, 2.304, 9.671], [3.076, 2.492, 6.069], [6.244, 0.072, 12.188], [0.747, 5.739, 10.123], [6.43, 4.784, 8.714], [10.132, 8.072, 10.686], [9.149, 4.119, 7.726], [6.948, 6.18, 15.344], [2.651, 0.53, 7.604], [2.859, 9.652, 11.545], [9.586, 7.378, 6.712], [9.504, 0.503, 5.287], [8.792, 3.213, 5.287], [6.974, 1.133, 5.097], [2.783, 4.286, 10.552], [6.045, 9.573, 6.442], [3.248, 0.633, 12.064], [5.433, 1.809, 6.985], [8.686, 4.574, 6.232], [9.953, 1.016, 11.694], [7.81, 8.736, 13.794], [1.494, 4.906, 11.312], [1.196, 0.878, 8.238], [7.245, 0.986, 11.292], [10.424, 8.464, 5.815], [8.546, 2.53, 20.251], [3.401, 2.828, 18.104], [3.74, 8.282, 17.6], [8.346, 6.478, 18.649], [10.363, 1.221, 22.066], [3.151, 4.044, 19.814], [4.92, 7.766, 20.006], [8.612, 5.095, 20.175], [5.183, 1.392, 18.529], [10.362, 4.004, 19.775], [10.424, 8.978, 19.762], [6.906, 9.298, 19.675], [6.863, 5.0, 23.455], [5.569, 6.131, 16.172], [5.114, 8.952, 23.819], [5.109, 10.364, 20.013], [5.114, 7.584, 22.349], [1.831, 2.521, 20.199], [3.358, 3.75, 21.869], [6.862, 6.468, 22.06], [10.366, 3.749, 21.872], [10.362, 4.999, 23.458], [3.36, 1.22, 22.064], [8.551, 1.391, 18.353], [5.11, 3.703, 23.819], [1.615, 8.949, 23.821], [5.496, 1.684, 16.465], [10.362, 6.468, 22.064], [6.501, 5.517, 18.859], [1.615, 3.702, 23.831], [1.612, 0.892, 23.881], [8.612, 0.895, 23.88], [3.746, 5.305, 18.226], [8.609, 6.147, 23.878], [6.87, 3.748, 21.872], [5.114, 0.893, 23.873], [5.108, 2.825, 20.157], [5.113, 2.334, 22.348], [6.87, 8.997, 21.866], [1.78, 1.502, 18.289], [1.612, 7.584, 22.346], [1.611, 6.145, 23.878], [8.613, 7.586, 22.347], [10.008, 4.761, 16.23], [6.979, 7.656, 14.65], [8.177, 5.941, 16.414], [9.9, 5.25, 18.171], [1.324, 10.285, 19.275], [10.363, 10.246, 23.452], [3.365, 9.193, 19.599], [6.815, 0.204, 18.237], [9.297, 2.82, 16.425], [3.364, 6.469, 22.064], [6.865, 10.249, 23.451], [10.365, 8.998, 21.865], [8.814, 10.308, 19.666], [6.992, 3.852, 19.846], [8.581, 7.801, 20.22], [1.612, 2.336, 22.355], [8.615, 2.338, 22.353], [3.362, 10.245, 23.45], [8.618, 3.703, 23.83], [1.407, 9.226, 16.042], [9.442, 0.28, 16.753], [3.362, 4.998, 23.456], [6.866, 1.22, 22.061], [3.886, 0.005, 15.222], [5.114, 6.146, 23.881], [8.616, 8.952, 23.822], [5.125, 6.803, 18.044], [3.362, 8.997, 21.864], [9.806, 8.103, 17.955], [6.882, 7.957, 18.161], [9.953, 4.376, 14.256], [2.788, 5.623, 15.403], [1.683, 7.981, 20.213], [4.539, 5.363, 13.166], [3.018, 4.325, 16.658], [5.857, 2.76, 13.778], [6.976, 2.703, 18.252], [3.485, 0.277, 18.19], [1.522, 5.059, 19.96], [9.414, 6.061, 12.189], [7.196, 5.108, 14.104], [10.238, 8.457, 16.118], [10.402, 2.292, 18.652], [8.73, 4.652, 13.048], [0.497, 1.964, 12.817], [4.673, 1.762, 14.901], [3.459, 3.053, 15.304], [10.647, 6.767, 15.686], [1.318, 4.122, 16.924], [5.735, 4.178, 12.607], [1.221, 1.465, 16.404], [10.144, 1.509, 14.326], [3.131, 6.304, 13.81], [3.227, 9.013, 15.881]]}, "run_times": ["melt and quench of 2 cells with the learned potential PET-MAD, 64 runs (169 atoms): 2,472 to 5,498 s each on 4 vCPUs (AMD EPYC, Intel Xeon).", "r²SCAN relaxation, 127 runs (169 atoms): 113 to 826 s each on 16 vCPUs (AMD EPYC, Intel Xeon).", "HSE06 single point, 4 runs (169 atoms): 507 to 950 s each on 16 vCPUs (AMD EPYC, Intel Xeon)."]}